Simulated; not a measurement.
{"property": "energy of a planar fault in a random alloy", "host": "Cu", "host_structure": "fcc", "alloy": "Cu(1−x)Pt(x) at x = 0.25", "fault": "intrinsic stacking fault on (1 1 1)", "series": ["The intrinsic stacking fault on (1 1 1) in fcc Cu(1−x)Pt(x)"], "definition": "The energy is the excess over the same cell before it slips, for each unit of area. It's the mean over six planes, each slipped in turn, with no atoms changing places, and so with no segregation. The alloy is taken as random, in the host's structure, and needn't be stable so.", "method": "r²SCAN, with plane waves and PAW, in a leaning periodic cell of 72 atoms with no vacuum, and one fault in its 13 Å. The cell is a special quasirandom one of our own making, with as many guests in each plane, annealed so that their pairs, and the changes in those on slipping, are near a random alloy's. Its volume and atoms were relaxed. After each slip the atoms and the cell's height relaxed again. The plane waves faded out smoothly about a cutoff of 570 eV, with Gaussian smearing of 0.2 eV, and energies are taken to zero width. It was relaxed on 3×3×2 k-points, and its energy is on 6×6×4. The DFT code's search for lower electronic states ran on each final structure, on the coarser mesh, and included magnetic ones. PBEsol and RPBE repeated every slip as single points on r²SCAN's structures, at 360 and 360 eV. The structures were scaled by 0.997 for PBEsol and 1.027 for RPBE, which brings the pure host to that functional's own volume. There is no spin–orbit coupling, and no vibration or temperature. r²SCAN took 3 such cells, from different seeds, and the energy is their mean. The other methods took the first alone, and add r²SCAN's change from that to the mean. The details below are the first's.", "known_errors": "The changes from the pure host missed their check against six measured alloys, of Cu, Ag, Ni and Ge. All fell, as measured, but five fell too far, and the median error was 91% (19 mJ/m²). In Cu that can take the energy below zero, where the measured ones stay positive. The one semiconductor was GeSi, whose measured change is within its own error. Real alloys needn't be random. Denser k-meshes moved three metallic alloys' energies by about 2 mJ/m² or less, which is up to a third of a small one. Six pure metals in this short cell were within 3 mJ/m² of their own records, which is 16% for Ag. Dilute cells from different seeds can be alike, and then understate the error. ", "fault_energy_mJ_per_m2": {"r2SCAN": 65.9, "PBEsol": 65.8, "RPBE": 57.1}, "agreement": "The methods agree on the sign. They span 8.8, or 14% of their mean size.", "by_cell_r2SCAN_mJ_per_m2": [56.8, 66.4, 74.4], "by_slip_mJ_per_m2": {"r2SCAN": [44.6, 81.0, 79.9, -4.4, 33.8, 106], "PBEsol": [44.9, 76.9, 78.9, 3.4, 38.8, 97.7], "RPBE": [38.5, 67.5, 67.0, 0.0, 28.6, 86.7]}, "standard_deviation_of_single_slips_r2SCAN_mJ_per_m2": 40.0, "at_the_fault_r2SCAN": {"on_the_coarser_mesh_mJ_per_m2": 44.6, "expansion_along_the_normal_ang": 0.02, "bonds_across_a_plane": {"Cu–Cu": {"count": 20.3, "mean_ang": 2.607}, "Cu–Pt": {"count": 13.3, "mean_ang": 2.624}, "Pt–Pt": {"count": 2.3, "mean_ang": 2.712}}}, "before_the_slip_r2SCAN": {"a_ang": 3.691, "a_over_the_host's": 1.0321, "bonds_in_the_cell": {"Cu–Cu": {"count": 242.0, "mean_ang": 2.592}, "Cu–Pt": {"count": 164.0, "mean_ang": 2.622}, "Pt–Pt": {"count": 26.0, "mean_ang": 2.71}}, "mean_bader_charges_e": {"Pt": -0.52, "Cu": 0.17}, "cell_ang": [[7.829, -4.52, 0.0], [0.0, 9.04, 0.0], [0.0, 0.0, 12.784]], "atoms_ang": ["Pt 1.222 0.751 1.128", "Pt 2.659 3.067 1.074", "Cu 3.941 0.785 1.044", "Cu 5.256 3.042 1.030", "Cu 6.535 0.788 1.008", "Cu -0.064 7.547 1.020", "Cu 1.320 5.254 1.048", "Cu 2.566 -1.557 1.073", "Cu 3.959 5.262 1.101", "Pt 5.304 -1.513 1.059", "Cu 6.502 -3.801 1.082", "Cu 0.024 3.044 1.085", "Cu 2.574 1.551 3.251", "Cu 3.939 3.827 3.225", "Pt 5.187 1.603 3.196", "Cu 6.536 3.840 3.197", "Pt 0.041 6.056 3.090", "Cu 1.254 -0.691 3.217", "Cu 2.648 5.976 3.167", "Pt 3.846 -0.746 3.185", "Cu 5.262 -3.037 3.208", "Cu 6.535 -0.760 3.178", "Cu -0.023 1.543 3.250", "Cu 1.350 3.747 3.195", "Cu -0.003 0.057 5.326", "Cu 1.364 2.225 5.319", "Cu 2.613 0.055 5.340", "Cu 3.909 2.291 5.356", "Cu 5.181 0.014 5.322", "Cu 6.502 2.308 5.324", "Pt 0.019 4.440 5.264", "Pt 1.331 6.832 5.309", "Cu 2.660 4.479 5.335", "Pt 3.999 -2.324 5.370", "Cu 5.252 4.477 5.329", "Cu 6.561 -2.326 5.314", "Cu 1.351 0.747 7.423", "Cu 2.657 3.062 7.423", "Cu 3.870 0.796 7.406", "Cu 5.167 3.058 7.476", "Pt 6.431 0.775 7.459", "Pt -0.030 7.626 7.511", "Cu 1.327 5.281 7.473", "Cu 2.607 -1.512 7.437", "Cu 3.914 5.247 7.495", "Cu 5.238 -1.556 7.451", "Cu 6.463 -3.771 7.464", "Pt 0.060 2.934 7.471", "Pt 2.585 1.612 9.550", "Cu 3.928 3.814 9.587", "Cu 5.210 1.552 9.621", "Cu 6.479 3.765 9.635", "Cu -0.033 6.028 9.586", "Cu 1.264 -0.742 9.592", "Cu 2.591 5.987 9.539", "Pt 3.893 -0.780 9.495", "Cu 5.236 -3.085 9.577", "Pt 6.576 -0.799 9.678", "Cu -0.027 1.425 9.619", "Cu 1.335 3.836 9.610", "Cu -0.060 -0.028 11.718", "Cu 1.265 2.285 11.718", "Pt 2.600 0.025 11.729", "Cu 3.962 2.291 11.706", "Cu 5.234 0.025 11.732", "Cu 6.471 2.249 11.711", "Cu -0.019 4.466 11.775", "Pt 1.207 6.697 11.700", "Cu 2.599 4.463 11.685", "Pt 3.941 -2.383 11.705", "Cu 5.240 4.451 11.717", "Cu 6.573 -2.349 11.742"]}, "run_times": ["r²SCAN relaxation of the perfect crystal, in the DFT code (1 atoms): 12 s on 8 vCPUs (AMD EPYC).", "r²SCAN relaxation and single point of the perfect alloy, in the DFT code, 3 runs (72 atoms): 850 to 1,415 s each on 16 vCPUs (AMD EPYC).", "r²SCAN relaxation and single point of the alloy, slipped on one plane, in the DFT code, 18 runs (72 atoms): 635 to 991 s each on 16 vCPUs (AMD EPYC).", "PBEsol search for the perfect crystal's volume, in the DFT code (1 atoms): 4 s on 8 vCPUs (AMD EPYC).", "PBEsol single points on r²SCAN's structures, in the DFT code, 7 runs (72 atoms): 185 to 249 s each on 16 vCPUs (AMD EPYC).", "RPBE search for the perfect crystal's volume, in the DFT code (1 atoms): 6 s on 8 vCPUs (AMD EPYC).", "RPBE single points on r²SCAN's structures, in the DFT code, 7 runs (72 atoms): 175 to 232 s each on 16 vCPUs (AMD EPYC)."]}